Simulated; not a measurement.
{"formula": "CoBr2", "space_group": "P-3m1", "property": "relaxed structure and formation energy", "method": {"name": "r²SCAN+U+rVV10 (U = 2.3 eV on Co)", "program": "dft", "known_error": "On oxides and halides with a U in our tests, it missed measured formation enthalpies by 0.03 eV per atom and volumes by 2% on average. Its competing phases and elements may have used any of our builds. Put on one zero, their energies agreed within 0.13 meV per atom in nine of ten, but about one magnetic run in fifty ended in another state."}, "notes": ["A learned potential took the relaxation's first steps, and DFT finished it. No distortion of lower symmetry was looked for, except any that an order of spins or orbitals brings, so the crystal may be unstable against one.", "The hull is built from a list of measured and predicted phases of these elements, in the same method. Most of those were relaxed by a learned potential and then loosely by DFT, which in a few left the potential's cell as it was.", "The energies of the metals with a U, and of O₂, F₂ and Cl₂, each have a shift that is fitted to measured formation enthalpies.", "The formation energy is relative to Co's fitted energy and solid Br₂.", "Its gap is called direct or indirect in the zone of the magnetic cell, which is twice as large as the crystal's primitive cell and folds its bands.", "In our tests on five chlorides and bromides, the gap in r²SCAN with a U was up to 1.5 eV too narrow.", "r²SCAN+U+rVV10 can choose the wrong magnetic order, or give one to a crystal that really has none."], "caution": "Some of these results are doubtful; see the notes after them.", "values": {"formation_energy_eV_per_atom": -0.68, "energy_above_hull_meV_per_atom": 0, "band_gap_eV": 2.66, "gap_is_direct": true, "least_direct_gap_eV": 2.66, "density_g_per_cm3": 4.9, "volume_Å3_per_atom": 24.7, "magnetic_order": "antiferromagnetic", "kind_of_order_is_decided_in_this_method": true, "net_moment_μB_per_formula_unit": 0.0, "dimensions_of_bonding": 2, "is_polar": false, "nearest_neighbours_Å": {"Co–Br": 2.6}, "neighbours": {"Co": "6 Br at 2.60 Å [CoBr₆ octahedron]", "Br": "3 Co at 2.60 Å"}, "shortest_distances_of_other_pairs_Å": {"Co–Co": 3.74}, "lowest_mixture_of_other_formulas": [{"formula": "CoBr3", "space_group": "R-3", "share_of_atoms": 0.889, "formation_energy_eV_per_atom": -0.343, "structure_is_by_analogy": true}, {"formula": "Co", "share_of_atoms": 0.111}], "energy_above_that_mixture_meV_per_atom": -375}, "measured": ["Measured at an unlisted temperature: a = 3.728 Å and c = 6.169 Å (Wilkinson et al., Physical Review, 1959; COD 9016149). The relaxed volume is 0.2% smaller. Only the cell is compared, since that entry's coordinates are uncertain.", "The measured magnetic order is antiferromagnetic, with ferromagnetic layers stacked antiferromagnetically, by neutron diffraction, at low temperature (quoted by McGuire, arXiv:1704.08225, 2017).", "The measured ordered moment of its Co atoms is 2.8 μB, by neutron diffraction (quoted by McGuire, arXiv:1704.08225, 2017).", "The measured Néel temperature is 19 K (quoted by McGuire, arXiv:1704.08225, 2017).", "The measured direction of the moments is in the basal plane (quoted by McGuire, arXiv:1704.08225, 2017).", "A real order can be non-collinear, or repeat over a longer distance than any of the few arrangements that are calculated.", "An ordered moment that is measured by neutrons includes the orbital part, and in an antiferromagnet is lowered by zero-point fluctuations of the spins, while a calculated one is the spin within a sphere.", "Measured on CoBr2 (P-3m1): band gap 3.0 eV (film, 1 layer, scanning tunnelling spectroscopy).", "Measured: density 4.909 g/cm³ (hexagonal, 298 K).", "Measured: density 4.91 g/cm³ (hexagonal, 298 K).", "Measured: formation enthalpy -221 kJ/mol (298 K).", "Measured: formation enthalpy -220.9 kJ/mol (C6, 298 K).", "Measured: formation enthalpy -216 kJ/mol (298 K)."], "structure": {"cell": {"a": 3.745, "c": 6.101}, "sites": [["Co", "1a", 0, 0, 0], ["Br", "2d", "1/3", "2/3", 0.2356]], "relaxed_in": "r²SCAN+U+rVV10 (U = 2.3 eV on Co)", "before_relaxation": {"source": "a calculated one from the Materials Project", "space_group": "P-3m1", "cell": {"a": 3.743, "c": 6.413}, "sites": [["Co", "1a", 0, 0, 0], ["Br", "2d", "1/3", "2/3", 0.222]]}}, "notes_on_the_results": {"notes": ["Through its 6 Br, Co shares edges with 6 Co.", "The strongest bonds, judged by their lengths, form layers, and the shortest contact between those is Br–Br at 3.88 Å.", "Another structure of this formula, one built by analogy with a form of NiBr₂, in space group R-3m, lies 1 meV per atom above the crystal, which counts as a tie, and has nearly the same volume.", "The relaxed crystal is itself among the listed phases, one from the Materials Project, and the Materials Project or the COD lists a sample in its space group.", "The lowest calculated mixture of competing phases rests on the fitted energy of Co, with which that metal's compounds are usually off by 0.1 eV for each of its atoms, and seldom by over 0.3. Alloys and other metal-rich compounds of Co are left out in r²SCAN+U+rVV10, and one of them might lower the mixture.", "Occupations of the d shells' natural orbitals, out of 1 for each spin, with U = 2.3 eV on Co: Co, majority 1.00 × 5 and minority 0.99 × 2, 0.15 × 2, 0.03.", "The electrons with a U may settle in several states, and this is the lowest that a search found in this cell."]}, "run_times": {"relaxation_and_ground_state": ["r²SCAN+U+rVV10 single point, 13 runs: from 3 s (3 atoms, 144 k-points, light settings) to 7 s (12 atoms, 48 k-points, spin-polarised, light settings) on 4 vCPUs (AMD EPYC), summing to 66 s.", "r²SCAN+U+rVV10 search for the lowest filling of the orbitals, 4 runs (spin-polarised, light settings): from 5 s (6 atoms, 36 k-points) to 43 s (3 atoms, 32 k-points) on 4 vCPUs (AMD EPYC), summing to 71 s.", "r²SCAN+U+rVV10 relaxation, 2 runs (3 atoms, 144 k-points, spin-polarised): 5 s (2 steps) and 9 s (7 steps) on 4 vCPUs (AMD EPYC).", "r²SCAN+U+rVV10 relaxation, 3 runs (spin-polarised): from 7 s (3 atoms, 600 k-points, 3 steps) to 12 s (6 atoms, 300 k-points, 6 steps) on 16 vCPUs (AMD EPYC), summing to 27 s.", "r²SCAN+U+rVV10 single point, 5 runs (3 atoms, 144 k-points, spin-polarised): 10 to 22 s each on 4 vCPUs (AMD EPYC), summing to 83 s.", "r²SCAN+U+rVV10 relaxation (3 atoms, 600 k-points, spin-polarised, 20 steps): 3.1 min on 16 vCPUs (AMD EPYC).", "r²SCAN+U+rVV10 single point with band energies (6 atoms, 300 k-points, bands at 61 k-points, spin-polarised): 8 s on 16 vCPUs (AMD EPYC).", "r²SCAN+U+rVV10 single point with band energies (6 atoms, 300 k-points, bands at 9 k-points, spin-polarised): 11 s on 4 vCPUs (AMD EPYC).", "Together these used 76 vCPU-minutes."]}}